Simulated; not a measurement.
{"formula": "TiMnPt2Ga2", "space_group": "P-3m1", "property": "orbital make-up of the electronic states", "method": {"name": "r²SCAN, with Löwdin's projections of the states", "program": "our DFT code", "known_error": "In our tests on 61 crystals, our DFT code and VASP agreed within 0.05 eV on a centre and 1 point on a share nine times in ten, but another choice of orbitals often changes a share by 10 to 60% of itself, and typically moves a centre by 0.1 eV, or by 0.3 for an early metal's d and 0.7 for a metal's p."}, "notes": ["Our DFT code projects the states on free atoms' orbitals, made orthogonal by Löwdin's method, and our own script averages over energy, so counts and shares are approximate.", "A shell's centre is the mean energy of the middle 80% of its filled states, over all its element's atoms, and its marks are the means around their 10% and 90% points. Its count includes its share of the bonds, so a formally empty shell has one too.", "Energies are from the Fermi level, and states are counted down to −12 eV, or −17 for Ti 3d, Ga 4s and Ga 4p. A shell may have gaps between its marks, so its centre is a mean and needn't be a level. Weight in a distant band can pull a mark far out, and the centre too.", "Densities of states are of both spins, and are converged to about 5%, except beside narrow peaks and in dips. Those at the Fermi level are averaged over about 0.1 eV, so beside a steep edge they take in its tail.", "The rest of the states lies in shells that aren't named, such as most elements' outer s, or in no orbital, as between the atoms. Most metals' empty p shells aren't projected on, so their neighbours' counts and shares take in part of that weight.", "These states are calculated without spin–orbit coupling, which would split Pt 5d.", "The remaining notes are on the crystal's structure and ground state.", "r²SCAN can give a metal moments that are too large, or that the real one lacks, and can choose the wrong order."], "structure": {"cell": {"a": 4.36, "c": 5.502}, "sites": [["Ti", "1a", 0, 0, 0], ["Mn", "1b", 0, 0, 0.5], ["Pt", "2d", "1/3", "2/3", 0.2542], ["Ga", "2d", "1/3", "2/3", 0.7467]], "relaxed_in": "r²SCAN", "starting_structure": "a calculated one from the Open Quantum Materials Database"}, "values": {"filled_shells": {"Ti 3d": {"electrons_per_atom": 2.9, "centre_eV": -2.01, "lower_mark_eV": -5.6, "upper_mark_eV": -0.3}, "Mn 3d": {"electrons_per_atom": 5.5, "centre_eV": -3.07, "lower_mark_eV": -4.9, "upper_mark_eV": -1.2}, "Pt 5d": {"electrons_per_atom": 9.0, "centre_eV": -4.01, "lower_mark_eV": -5.7, "upper_mark_eV": -2.2}, "Ga 4s": {"electrons_per_atom": 1.2, "centre_eV": -7.43, "lower_mark_eV": -9.6, "upper_mark_eV": -2.0}, "Ga 4p": {"electrons_per_atom": 2.5, "centre_eV": -3.91, "lower_mark_eV": -7.2, "upper_mark_eV": -0.8}}, "states_at_the_fermi_level_per_eV_per_atom": 0.4, "mean_states_per_eV_per_atom_in_ranges_from_the_fermi_level": {"−1.5 to 0 eV": 0.52, "−0.3 to 0 eV": 0.46, "0 to 0.3 eV": 0.4, "0 to 1.5 eV": 0.62}, "shares_at_the_fermi_level_percent": {"Ti 3d": 36, "Ga 4p": 22, "Pt 5d": 18, "Mn 3d": 13, "Ga 4s": 3, "the rest": 8}, "states_at_the_fermi_level_per_eV_per_atom_of_its_element": {"Ti 3d": 0.86, "Mn 3d": 0.3, "Pt 5d": 0.21, "Ga 4s": 0.037, "Ga 4p": 0.26}}, "ground_state": {"method": "r²SCAN", "program": "our DFT code", "energy_above_hull_meV_per_atom": 18, "magnetic_order": "ferrimagnetic"}, "notes_on_the_results": {"notes": ["Within 1.5 eV of the Fermi level the density of states, per eV and atom and averaged over about 0.1 eV, is highest (0.83) at +0.85 eV. Within 1.5 eV of the Fermi level it is lowest (0.40) at the Fermi level."]}, "run_times": {"this_property": ["Our DFT code, r²SCAN single point with density of states (6 atoms, 700 k-points, 3,468-point k-mesh for the density of states, spin-polarised): 28 s on 16 vCPUs (AMD EPYC)."]}}